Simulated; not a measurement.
{"material": "Ba₀.₅Sr₀.₅TiO₃/SrHfO₃ on LaAl₀.₂₅In₀.₇₅O₃(001)", "family": "junctions of perovskite oxides", "design": {"substrate": "LaAl0.25In0.75O3", "face": "001", "first": "Ba0.5Sr0.5TiO3", "second": "SrHfO3"}, "junction": "Ba₀.₅Sr₀.₅TiO₃/SrHfO₃ on LaAl₀.₂₅In₀.₇₅O₃(001)", "structure": "perovskite", "substrate": "LaAl₀.₂₅In₀.₇₅O₃", "face": "(001)", "method": {"program": "dft", "version": "0.2.0 for most permittivities and relaxations of superlattices", "settings": "PAW at 520 eV. Each layer is relaxed in r²SCAN as a strained bulk crystal. Its band edges are those of a dielectric-dependent hybrid, which is PBE0 with its share of exact exchange set once to the inverse of the layer's electronic permittivity in r²SCAN. r²SCAN adds the shifts from a finer k-mesh and from spin–orbit coupling. The potentials at the atoms of an r²SCAN superlattice line up the two layers, whose middles are held while the interfaces relax, and the barriers are the mean of its two interfaces'."}, "check_against_measurements": {"summary": "The barrier for holes was compared with five measured junctions (Schafranek et al., 2011; Treske et al., 2015; Baniecki et al., 2017; Kim et al., 2019; Hoffmann et al., 2026), which are too few for a verdict. Two of the five are photoemission values that their authors think 0.3 and 0.4 eV too small, and two more junctions were left out since laboratories disagree. Its mean error was 0.58 eV in a value, more than the measured values' mean size of 0.34 eV, and 0.43 eV in a change between two junctions, which beats predicting no change (0.73 eV) only through one of the five. Two barriers calculated as 1.1 eV were measured as 0.16 and 0.30 eV, and one calculated as −0.54 eV as 0.15 eV. HSE06, which hadn't been chosen beforehand, did better on the same five, with 0.37 eV in a value and 0.16 eV in a change. The barrier for electrons did worse than predicting no change, with a mean error of 1.2 eV on six junctions, whose values were derived from valence offsets and gaps, or from tunnelling fits that their authors call underestimates (Kim et al., 2017 and 2019; Cho et al., 2021). Alloys and the gaps are unchecked.", "properties": {"barrier for holes": {"bar": "missed, with too few cases, an error in a change of 0.43 eV, against a bar of 0.35 and 0.73 for predicting no change, and an error in a value of 0.58 eV, against a bar of 0.17", "least_change_taken_as_resolved": "0.75 eV"}}, "failed": {"barrier for electrons": "an error in a change of 0.83 eV, against a bar of 0.13 and 0.27 for predicting no change"}}, "warnings": "An alloy is one small ordered cell, the interfaces are undoped, and the atoms don't vibrate. Whether a layer could be grown, or would relax its strain, separate or take another structure, is untested. Each bulk layer keeps a centre of inversion, so a ferroelectric is calculated unpolarised. The superlattice's free planes can polarise. In five junctions with a titanate, barring their moves in the plane changed the r²SCAN line-up by up to 0.05 eV. Relaxed in the DFT code's r²SCAN, eleven alloys' lattice constants lay from 0.1% below to 0.8% above the interpolated ones, so an alloy's strains can be out by that much. Two B cations in equal amounts are in rock-salt order, whose gap may be far from a random alloy's. The layers share an AO plane at one interface and a BO₂ plane at the other, and the barriers are the mean of the two. Those planes leave no charge even where the cations' valences differ, so any electron gas is left out.", "definitions": "The barrier for electrons is the second layer's conduction edge less the first's, and that for holes is the first's valence edge less the second's. Of the four methods, the last is the result, and the only one that the check against measurements speaks of. The substrate only sets the lattice in the plane. Strain is positive under tension, against a lattice that in an alloy is interpolated linearly between calculated ones.", "barriers_from_the_first_layer_into_the_second_eV": {"r²SCAN": {"electrons": 2.143, "holes": 0.492}, "HSE06": {"electrons": 2.102, "holes": 0.55}, "dielectric-dependent hybrid": {"electrons": 2.359, "holes": 0.974}, "that hybrid with spin–orbit coupling": {"electrons": 2.303, "holes": 0.935}}, "calculated_alignment": "straddling (type I)", "layers": [{"material": "Ba₀.₅Sr₀.₅TiO₃", "is_an_ordered_model_of_an_alloy": true, "strains_along_the_cell_vectors_in_the_plane_percent": [2.4, 2.4], "principal_strains_in_the_plane_percent": [2.4, 2.4], "strain_along_the_growth_percent": -1.51, "mean_bonds_A": {"Ti–O": 1.997}, "mean_B_O_B_angles_degrees": {"in the plane": 178.2, "across the plane": 179.9}, "electronic_permittivity_r2scan": 5.9, "share_of_exact_exchange": 0.17, "orbitals_of_the_edges_r2scan": {"valence": {"O 2p": 0.999}, "conduction": {"Ti 3d": 0.999}}, "gap_eV": {"r²SCAN": 2.07, "HSE06": 3.137, "dielectric-dependent hybrid": 3.156, "that hybrid with spin–orbit coupling": 3.15}, "structure_before_relaxing_A": {"symbols": ["O", "O", "O", "O", "O", "O", "O", "O", "O", "O", "O", "O", "Ti", "Ti", "Ti", "Ti", "Ba", "Sr", "Ba", "Sr"], "cell": [[5.72, 0.0, 0.0], [0.0, 5.72, 0.0], [0.0, 0.0, 7.788432]], "positions": [[1.287, 1.573, -0.194706], [4.147, 1.287, 0.194706], [1.573, 4.433, -0.194706], [4.433, 4.147, 0.194706], [0.286007, 0.0, 1.947108], [2.573993, 2.86, 1.947108], [1.287, 1.573, 4.088922], [4.147, 1.287, 3.69951], [1.573, 4.433, 4.088922], [4.433, 4.147, 3.69951], [-0.286007, 0.0, 5.841324], [3.146007, 2.86, 5.841324], [0.0, 0.0, 0.0], [2.86, 2.86, 0.0], [0.0, 0.0, 3.894216], [2.86, 2.86, 3.894216], [2.86, 0.0, 1.947108], [0.0, 2.86, 1.947108], [2.86, 0.0, 5.841324], [0.0, 2.86, 5.841324]]}, "structure_after_relaxing_A": {"symbols": ["O", "O", "O", "O", "O", "O", "O", "O", "O", "O", "O", "O", "Ti", "Ti", "Ti", "Ti", "Ba", "Sr", "Ba", "Sr"], "cell": [[5.72, 0.0, 0.0], [0.0, 5.72, 0.0], [0.0, 0.0, 7.781082]], "positions": [[1.407227, 1.452776, 7.779695], [4.313204, 1.453164, 0.001819], [1.406796, 4.266836, 7.779263], [4.312773, 4.267224, 0.001387], [0.002255, 3e-06, 1.945271], [2.85732, 2.860268, 1.945271], [1.407227, 1.452776, 3.891928], [4.313204, 1.453164, 3.888722], [1.406796, 4.266836, 3.89236], [4.312773, 4.267224, 3.889154], [5.717745, -3e-06, 5.835812], [2.86268, 2.859732, 5.835812], [-0.0, 0.0, 0.0], [2.86, 2.86, 0.0], [-0.0, 0.0, 3.890541], [2.86, 2.86, 3.890541], [2.859971, -2.3e-05, 1.945271], [0.000751, 2.860477, 1.945271], [2.860029, 2.3e-05, 5.835812], [-0.000751, 2.859523, 5.835812]]}}, {"material": "SrHfO₃", "is_an_ordered_model_of_an_alloy": false, "strains_along_the_cell_vectors_in_the_plane_percent": [-1.04, -1.04], "principal_strains_in_the_plane_percent": [-1.04, -1.04], "strain_along_the_growth_percent": 0.63, "mean_bonds_A": {"Hf–O": 2.075}, "mean_B_O_B_angles_degrees": {"in the plane": 156.3, "across the plane": 159.0}, "electronic_permittivity_r2scan": 4.09, "share_of_exact_exchange": 0.245, "orbitals_of_the_edges_r2scan": {"valence": {"O 2p": 0.978, "Hf 5p": 0.009, "Hf 4f": 0.01}, "conduction": {"O 2p": 0.024, "Hf 5d": 0.975}}, "gap_eV": {"r²SCAN": 4.705, "HSE06": 5.789, "dielectric-dependent hybrid": 6.489, "that hybrid with spin–orbit coupling": 6.388}, "structure_before_relaxing_A": {"symbols": ["O", "O", "O", "O", "O", "O", "O", "O", "O", "O", "O", "O", "Hf", "Hf", "Hf", "Hf", "Sr", "Sr", "Sr", "Sr"], "cell": [[5.72, 0.0, 0.0], [0.0, 5.72, 0.0], [0.0, 0.0, 8.225337]], "positions": [[1.287, 1.573, -0.205637], [4.147, 1.287, 0.205637], [1.573, 4.433, -0.205637], [4.433, 4.147, 0.205637], [0.285995, 0.0, 2.056334], [2.574005, 2.86, 2.056334], [1.287, 1.573, 4.318306], [4.147, 1.287, 3.907031], [1.573, 4.433, 4.318306], [4.433, 4.147, 3.907031], [-0.285995, 0.0, 6.169003], [3.145995, 2.86, 6.169003], [0.0, 0.0, 0.0], [2.86, 2.86, 0.0], [0.0, 0.0, 4.112669], [2.86, 2.86, 4.112669], [2.86, 0.0, 2.056334], [0.0, 2.86, 2.056334], [2.86, 0.0, 6.169003], [0.0, 2.86, 6.169003]]}, "structure_after_relaxing_A": {"symbols": ["O", "O", "O", "O", "O", "O", "O", "O", "O", "O", "O", "O", "Hf", "Hf", "Hf", "Hf", "Sr", "Sr", "Sr", "Sr"], "cell": [[5.72, 0.0, 0.0], [0.0, 5.72, 0.0], [0.0, 0.0, 8.225297]], "positions": [[1.207182, 1.653215, 7.942781], [4.067182, 1.206785, 0.282517], [1.652818, 4.513215, 7.942781], [4.512818, 4.066785, 0.282517], [0.372188, 0.081929, 2.056324], [2.487812, 2.941929, 2.056324], [1.207182, 1.653215, 4.395165], [4.067182, 1.206785, 3.830132], [1.652818, 4.513215, 4.395165], [4.512818, 4.066785, 3.830132], [5.347812, -0.081929, 6.168973], [3.232188, 2.778071, 6.168973], [0.0, 0.0, -0.0], [2.86, 2.86, -0.0], [0.0, 0.0, 4.112649], [2.86, 2.86, 4.112649], [2.885988, -0.150739, 2.056324], [-0.025988, 2.709261, 2.056324], [2.834012, 0.150739, 6.168973], [0.025988, 3.010739, 6.168973]]}}], "superlattice": {"thicknesses_A": {"Ba₀.₅Sr₀.₅TiO₃": 21.4, "SrHfO₃": 26.7}, "atoms_held": [1, 3, 6, 8, 11, 14, 17, 20, 23, 26, 29, 31, 34, 36, 39, 42, 45, 48, 51, 53, 56, 59, 63, 66, 70, 73, 76, 79, 82, 85, 89, 92, 95, 98, 102, 105, 108, 111, 115, 118], "structure_before_relaxing_A": {"symbols": ["O", "O", "O", "O", "O", "O", "O", "O", "O", "O", "O", "O", "O", "O", "O", "O", "O", "O", "O", "O", "O", "O", "O", "O", "O", "O", "O", "O", "O", "O", "O", "O", "O", "Ti", "Ti", "Ti", "Ti", "Ti", "Ti", "Ti", "Ti", "Ti", "Ti", "Ti", "Ba", "Ba", "Ba", "Sr", "Sr", "Sr", "Ba", "Ba", "Sr", "Sr", "Sr", "O", "O", "O", "O", "O", "O", "O", "O", "O", "O", "O", "O", "O", "O", "O", "O", "O", "O", "O", "O", "O", "O", "O", "O", "O", "O", "O", "O", "O", "O", "O", "O", "O", "O", "O", "O", "O", "O", "O", "Hf", "Hf", "Hf", "Hf", "Hf", "Hf", "Hf", "Hf", "Hf", "Hf", "Hf", "Hf", "Hf", "Sr", "Sr", "Sr", "Sr", "Sr", "Sr", "Sr", "Sr", "Sr", "Sr", "Sr", "Sr", "Sr"], "cell": [[5.72, 0.0, 0.0], [0.0, 5.72, 0.0], [0.0, 0.0, 48.130191]], "positions": [[1.407227, 1.452776, 48.128804], [1.407227, 1.452776, 7.779695], [1.407227, 1.452776, 15.560777], [4.313204, 1.453164, 7.782901], [4.313204, 1.453164, 15.563983], [1.406796, 4.266836, 48.128372], [1.406796, 4.266836, 7.779263], [1.406796, 4.266836, 15.560345], [4.312773, 4.267224, 7.782469], [4.312773, 4.267224, 15.563551], [0.002255, 3e-06, 1.945271], [0.002255, 3e-06, 9.726353], [0.002255, 3e-06, 17.507435], [2.85732, 2.860268, 1.945271], [2.85732, 2.860268, 9.726353], [2.85732, 2.860268, 17.507435], [1.407227, 1.452776, 3.891928], [1.407227, 1.452776, 11.67301], [1.407227, 1.452776, 19.454092], [4.313204, 1.453164, 3.888722], [4.313204, 1.453164, 11.669804], [4.313204, 1.453164, 19.450886], [1.406796, 4.266836, 3.89236], [1.406796, 4.266836, 11.673442], [1.406796, 4.266836, 19.454524], [4.312773, 4.267224, 3.889154], [4.312773, 4.267224, 11.670236], [4.312773, 4.267224, 19.451318], [5.717745, 5.719997, 5.835812], [5.717745, 5.719997, 13.616894], [2.86268, 2.859732, 5.835812], [2.86268, 2.859732, 13.616894], [2.86268, 2.859732, 21.397976], [-0.0, -0.0, -0.0], [-0.0, -0.0, 7.781082], [-0.0, -0.0, 15.562164], [2.86, 2.86, 7.781082], [2.86, 2.86, 15.562164], [-0.0, -0.0, 3.890541], [-0.0, -0.0, 11.671623], [-0.0, -0.0, 19.452705], [2.86, 2.86, 3.890541], [2.86, 2.86, 11.671623], [2.86, 2.86, 19.452705], [2.859971, 5.719977, 1.945271], [2.859971, 5.719977, 9.726353], [2.859971, 5.719977, 17.507435], [0.000751, 2.860477, 1.945271], [0.000751, 2.860477, 9.726353], [0.000751, 2.860477, 17.507435], [2.860029, 2.3e-05, 5.835812], [2.860029, 2.3e-05, 13.616894], [5.719249, 2.859523, 5.835812], [5.719249, 2.859523, 13.616894], [5.719249, 2.859523, 21.397976], [1.207182, 1.653215, 23.171784], [1.207182, 1.653215, 31.397081], [1.207182, 1.653215, 39.622378], [4.067182, 1.206785, 23.736817], [4.067182, 1.206785, 31.962114], [4.067182, 1.206785, 40.187411], [4.067182, 1.206785, 0.282517], [1.652818, 4.513215, 23.171784], [1.652818, 4.513215, 31.397081], [1.652818, 4.513215, 39.622378], [4.512818, 4.066785, 23.736817], [4.512818, 4.066785, 31.962114], [4.512818, 4.066785, 40.187411], [4.512818, 4.066785, 0.282517], [0.372188, 0.081929, 25.510624], [0.372188, 0.081929, 33.735921], [0.372188, 0.081929, 41.961218], [2.487812, 2.941929, 25.510624], [2.487812, 2.941929, 33.735921], [2.487812, 2.941929, 41.961218], [1.207182, 1.653215, 27.849465], [1.207182, 1.653215, 36.074762], [1.207182, 1.653215, 44.300059], [4.067182, 1.206785, 27.284432], [4.067182, 1.206785, 35.509729], [4.067182, 1.206785, 43.735026], [1.652818, 4.513215, 27.849465], [1.652818, 4.513215, 36.074762], [1.652818, 4.513215, 44.300059], [4.512818, 4.066785, 27.284432], [4.512818, 4.066785, 35.509729], [4.512818, 4.066785, 43.735026], [5.347812, 5.638071, 21.397976], [5.347812, 5.638071, 29.623273], [5.347812, 5.638071, 37.84857], [5.347812, 5.638071, 46.073867], [3.232188, 2.778071, 29.623273], [3.232188, 2.778071, 37.84857], [3.232188, 2.778071, 46.073867], [-0.0, -0.0, 23.4543], [-0.0, -0.0, 31.679597], [-0.0, -0.0, 39.904894], [2.86, 2.86, 23.4543], [2.86, 2.86, 31.679597], [2.86, 2.86, 39.904894], [2.86, 2.86, -0.0], [-0.0, -0.0, 27.566949], [-0.0, -0.0, 35.792246], [-0.0, -0.0, 44.017543], [2.86, 2.86, 27.566949], [2.86, 2.86, 35.792246], [2.86, 2.86, 44.017543], [2.885988, 5.569261, 25.510624], [2.885988, 5.569261, 33.735921], [2.885988, 5.569261, 41.961218], [5.694012, 2.709261, 25.510624], [5.694012, 2.709261, 33.735921], [5.694012, 2.709261, 41.961218], [2.834012, 0.150739, 21.397976], [2.834012, 0.150739, 29.623273], [2.834012, 0.150739, 37.84857], [2.834012, 0.150739, 46.073867], [0.025988, 3.010739, 29.623273], [0.025988, 3.010739, 37.84857], [0.025988, 3.010739, 46.073867]]}, "structure_after_relaxing_A": {"symbols": ["O", "O", "O", "O", "O", "O", "O", "O", "O", "O", "O", "O", "O", "O", "O", "O", "O", "O", "O", "O", "O", "O", "O", "O", "O", "O", "O", "O", "O", "O", "O", "O", "O", "Ti", "Ti", "Ti", "Ti", "Ti", "Ti", "Ti", "Ti", "Ti", "Ti", "Ti", "Ba", "Ba", "Ba", "Sr", "Sr", "Sr", "Ba", "Ba", "Sr", "Sr", "Sr", "O", "O", "O", "O", "O", "O", "O", "O", "O", "O", "O", "O", "O", "O", "O", "O", "O", "O", "O", "O", "O", "O", "O", "O", "O", "O", "O", "O", "O", "O", "O", "O", "O", "O", "O", "O", "O", "O", "O", "Hf", "Hf", "Hf", "Hf", "Hf", "Hf", "Hf", "Hf", "Hf", "Hf", "Hf", "Hf", "Hf", "Sr", "Sr", "Sr", "Sr", "Sr", "Sr", "Sr", "Sr", "Sr", "Sr", "Sr", "Sr", "Sr"], "cell": [[5.72, 0.0, 0.0], [0.0, 5.72, 0.0], [0.0, 0.0, 48.130191]], "positions": [[1.440529, 1.358503, 47.906647], [1.407227, 1.452776, 7.779695], [1.346692, 1.42227, 15.551674], [4.313204, 1.453164, 7.782901], [4.260263, 1.484707, 15.593354], [1.386433, 4.30104, 47.900989], [1.406796, 4.266836, 7.779263], [1.349547, 4.298009, 15.546469], [4.312773, 4.267224, 7.782469], [4.260237, 4.237102, 15.589692], [0.094762, -0.060798, 1.932585], [0.002255, 3e-06, 9.726353], [0.015976, -0.011685, 17.524603], [2.729755, 2.834773, 1.979637], [2.85732, 2.860268, 9.726353], [2.722181, 2.864473, 17.510095], [1.375342, 1.412111, 3.929574], [1.407227, 1.452776, 11.67301], [1.39142, 1.396855, 19.559395], [4.341998, 1.405633, 3.845081], [4.313204, 1.453164, 11.669804], [4.296963, 1.497895, 19.378619], [1.428421, 4.221901, 3.942777], [1.406796, 4.266836, 11.673442], [1.376352, 4.314651, 19.567002], [4.268025, 4.210655, 3.855418], [4.312773, 4.267224, 11.670236], [4.253602, 4.262042, 19.407846], [5.696383, 5.684364, 5.83856], [5.717745, 5.719997, 13.616894], [2.884821, 2.833935, 5.848418], [2.86268, 2.859732, 13.616894], [3.015209, 2.805775, 21.381653], [-0.023187, 0.044795, -0.093655], [0.0, 0.0, 7.781082], [0.141435, 2e-05, 15.572535], [2.86, 2.86, 7.781082], [3.006636, 2.862422, 15.576092], [0.009681, 0.162761, 3.868786], [0.0, 0.0, 11.671623], [0.142782, 0.01246, 19.481945], [2.83837, 3.003749, 3.906453], [2.86, 2.86, 11.671623], [3.044624, 2.869087, 19.461521], [2.859692, 5.765883, 1.940791], [2.859971, 5.719977, 9.726353], [2.923452, 5.724918, 17.513305], [-0.005002, 2.972301, 1.992887], [0.000751, 2.860477, 9.726353], [0.12508, 2.866905, 17.499387], [2.863466, 0.034019, 5.851278], [2.860029, 2.3e-05, 13.616894], [5.708121, 2.923806, 5.870563], [5.719249, 2.859523, 13.616894], [5.770722, 2.906743, 21.33155], [1.137449, 1.716681, 23.272187], [1.207182, 1.653215, 31.397081], [1.205629, 1.651347, 39.626348], [4.029114, 1.16647, 23.649411], [4.067182, 1.206785, 31.962114], [4.063066, 1.200232, 40.182047], [4.415515, 1.458464, 0.068756], [1.717105, 4.575509, 23.228736], [1.652818, 4.513215, 31.397081], [1.653999, 4.512699, 39.620972], [4.547976, 4.029057, 23.631863], [4.512818, 4.066785, 31.962114], [4.517468, 4.059334, 40.180353], [4.32454, 4.348558, 0.02471], [0.329015, 0.060034, 25.506966], [0.372188, 0.081929, 33.735921], [0.354264, 0.068936, 41.963162], [2.52898, 2.945875, 25.508225], [2.487812, 2.941929, 33.735921], [2.502226, 2.94303, 41.948638], [1.200975, 1.656574, 27.827995], [1.207182, 1.653215, 36.074762], [1.157175, 1.695596, 44.242274], [4.054776, 1.193722, 27.292101], [4.067182, 1.206785, 35.509729], [4.041147, 1.171733, 43.766809], [1.657243, 4.516649, 27.838343], [1.652818, 4.513215, 36.074762], [1.693786, 4.548459, 44.261469], [4.524905, 4.05193, 27.301278], [4.512818, 4.066785, 35.509729], [4.534042, 4.042172, 43.792247], [5.487302, 5.707213, 21.376022], [5.350704, 5.640252, 29.623664], [5.347812, 5.638071, 37.84857], [5.463786, 5.706662, 46.103087], [3.22775, 2.775657, 29.623604], [3.232188, 2.778071, 37.84857], [3.151783, 2.777423, 46.034901], [0.024722, -0.012503, 23.450901], [0.0, 0.0, 31.679597], [-0.00231, -0.002552, 39.903787], [2.844626, 2.844885, 23.4546], [2.86, 2.86, 31.679597], [2.862412, 2.858417, 39.896743], [2.868079, 2.890409, -0.076744], [-0.00675, -0.001746, 27.5688], [0.0, 0.0, 35.792246], [0.014393, -0.011986, 44.020104], [2.8648, 2.860209, 27.569346], [2.86, 2.86, 35.792246], [2.844821, 2.841626, 43.993691], [2.875602, 5.57421, 25.493275], [2.885988, 5.569261, 33.735921], [2.882405, 5.563803, 41.962782], [5.701775, 2.714555, 25.492707], [5.694012, 2.709261, 33.735921], [5.695116, 2.705743, 41.970348], [2.927615, 0.042978, 21.338934], [2.833355, 0.149572, 29.620442], [2.834012, 0.150739, 37.84857], [2.864553, 0.062976, 46.105031], [0.026244, 3.008913, 29.618567], [0.025988, 3.010739, 37.84857], [-0.007784, 2.925097, 46.131978]]}}, "run_times": ["r²SCAN relaxation of a strained layer in the DFT code, 4 runs (20 atoms): 38 to 232 s each on 16 vCPUs (Intel Xeon).", "r²SCAN bands and permittivity of a strained layer in the DFT code, 2 runs (20 atoms): 121 to 127 s each on 16 vCPUs (Intel Xeon).", "r²SCAN, HSE06, dielectric-dependent hybrid and spin–orbit levels of a strained layer in the DFT code, 2 runs (20 atoms): 185 to 188 s each on 16 vCPUs (Intel Xeon).", "r²SCAN relaxation of the superlattice (120 atoms): 398 s on 16 vCPUs (Intel Xeon)."]}